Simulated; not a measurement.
{"formula": "YbMnGe", "space_group": "Pnma", "property": "optical response and colour of a metal", "method": {"name": "r²SCAN", "program": "dft", "known_error": "In our tests on 21 metals, its reflectance near 633 nm missed the measured one by 4 percentage points in the median, but by 19 to 28 in copper, TiN and AuAl₂, and in an earlier test by 38 in VN."}, "notes": ["The spectrum is that of independent particles, without local fields or spin–orbit coupling. The free electrons' damping isn't calculated, but taken as 0.1 eV. The transitions between bands are smeared by 0.1 eV, and their lifetimes, which would smooth peaks and dips, are left out.", "A reflectance is a flat surface's at normal incidence, and the colour is that of its mirror reflection in daylight. They and ε are means over polarisations. The film is free-standing and has that mean ε, and the sunlight is AM1.5G. The sphere is far smaller than the wavelength, and a value for a range is a mean over photon energy. The dip is the lowest clear local minimum from 390 to 750 nm, and its place is only rough.", "These are the figures of the magnetic order that is given, and can change much with that order. The plasma energy and colour can be far off if the moments are false. Correlation, which makes the electrons of a narrow f band heavier, is left out, so the real plasma energies are probably lower. r²SCAN misplaces the f levels of Yb, so the transitions from or to them are unreliable.", "The lowest plasmon is taken as the first energy at which ε₁ rises through zero with an ε₂ under 2, or under 5 if that zero is sharp. The strongest peak of energy loss can lie far higher. Over 8 eV ε₁ often grazes zero, so the plasmon can be many eV wide, and another zero could have counted. Its energy hasn't been tested against measurement.", "The remaining notes are on the crystal's structure and ground state.", "r²SCAN binds trivalent Yb too weakly, by about 0.6 eV for each Yb atom beyond its usual error, and divalent YbCl₂ by 0.4, in our tests against measurement. It also puts Yb's filled 4f levels too high, which narrows the gap of a compound of divalent Yb or closes it.", "r²SCAN can give a metal moments that are too large, or that the real one lacks, and can choose the wrong order.", "r²SCAN's large moments on Mn made several metals' volumes over 5% too large in our tests."], "caution": "The crystal's structure or ground state is in some doubt; see the notes after the results.", "structure": {"cell": {"a": 7.136, "b": 4.249, "c": 7.926}, "sites": [["Yb", "4c", 0.0167, 0.25, 0.1854], ["Mn", "4c", 0.14, 0.25, 0.5632], ["Ge", "4c", 0.2755, 0.25, 0.8871]], "relaxed_in": "r²SCAN", "starting_structure": "a measured one from the Crystallography Open Database"}, "values": {"unscreened_plasma_energy_of_free_electrons_eV": 1.09, "least_unscreened_plasma_energy_over_polarisations_eV": 0.91, "polarisation_of_plasmon_and_onset": "along c", "lowest_plasmon_eV": 14.86, "interband_onset_eV": null, "reflectance_percent": {"450 nm": 49, "550 nm": 45, "633 nm": 49, "650 nm": 48}, "permittivity_at_633_nm": {"ε1": 9.5, "ε2": 20}, "dip_in_reflectance": {"wavelength_nm": 520, "reflectance_percent": 44}, "interband_ε2": {"0.5 eV": 42, "0.75 eV": 22, "1 eV": 16, "1.25 eV": 14, "1.5 eV": 16, "2 eV": 20, "3 eV": 13, "5 eV": 8.0}, "colour_CIELAB": {"L*": 74, "a*": 5, "b*": -1, "C*": 5}, "sunlight_absorbed_by_an_opaque_piece_percent": 54, "daylight_through_a_10_nm_film_percent": 27, "width_of_hyperbolic_range_eV": 0.0, "absorption_of_a_small_sphere_in_water_um2_per_um3": {"400 to 700 nm": 14, "700 to 1350 nm": 4.6}, "mean_interband_ε2_from_800_to_2500_nm": 20}, "ground_state": {"method": "r²SCAN", "program": "dft", "energy_above_hull_meV_per_atom": 0, "magnetic_order": "antiferromagnetic"}, "notes_on_the_results": {"notes": ["The free electrons' plasma energy is 1.09 eV (0.9 along a, 1.1 along b and 1.2 along c). The plasmon is given for light polarised along c, where the crystal conducts best. That polarisation's ε₁ first rises through zero at 0.10 eV, but with an ε₂ of 102 that is too damped to count as a plasmon. The lowest zero that is sharp, or has little loss, is the plasmon at 14.86 eV.", "Up to 8 eV, the mean ε₂ of the transitions between bands has a local peak of 20 at 2.0 eV. For light polarised along c, the ε₂ of the transitions between bands is already over 1 at 0.3 eV, the lowest energy that is looked at, so no onset is given. A clear window, in which it stays under 1 just above the plasmon, is looked for only where the plasmon lies under 5 eV.", "At 633 nm, depending on the polarisation, it reflects 49% along a, 45% along b and 52% along c, a contrast of 6 points by the unrounded values.", "The absorption of a small sphere of it in water has no strong, clear peak between 0.5 and 5 eV, but rises to 56 μm² per μm³ by 5 eV. The sphere's plasmon needs ε₁ near −3.5 and a small ε₂.", "From 3.92 eV to 5.40 eV, ε₁ is negative for one polarisation and positive for another, and that is the widest of several such stretches. But to count as hyperbolic it has to be larger in size than ε₂ in both, and no such range is 0.05 eV wide. Within that stretch it comes nearest at 4.35 eV, where ε is 1.2 + 7.6i along a, 0.10 + 9.1i along b and −1.3 + 8.6i along c.", "The remaining notes are on the crystal's structure and ground state.", "Spin–orbit coupling takes the ground state's density of states at the Fermi level from 0.61 to 2.59 per eV per atom. So large a change may come from a sharp peak, and is then unreliable."]}, "run_times": {"this_property": ["r²SCAN single point with independent-particle optics (12 atoms, 400 k-points, 110 empty bands, k·p interpolation between the k-points, spin-polarised): 26 min on 32 vCPUs (Intel Xeon)."]}}